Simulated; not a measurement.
{"formula": "Mn3VSe4", "space_group": "P-43m", "property": "a calculation that gave no result", "of": {"calculation": "a sum over the Fermi surface"}, "method": {"name": "a sum over the Fermi surface, for the crystal as relaxed in r²SCAN+rVV10", "program": "dft"}, "notes": ["The remaining notes are on the crystal's structure and ground state.", "Without a U, r²SCAN+rVV10 can turn an insulating sulfide or selenide with moments into a metal, as r²SCAN did GaV₄S₈ in our tests, though most such metals had no gap in HSE06 either.", "r²SCAN+rVV10 can give a metal moments that are too large, or that the real one lacks, and can choose the wrong order.", "r²SCAN's large moments on Mn made several metals' volumes over 5% too large in our tests."], "structure": {"cell": {"a": 5.852}, "sites": [["Mn", "3c", 0, 0.5, 0.5], ["V", "1b", 0.5, 0.5, 0.5], ["Se", "4e", 0.2552, 0.2552, 0.2552]], "relaxed_in": "r²SCAN+rVV10", "starting_structure": "a calculated one from the Alexandria database"}, "ground_state": {"method": "r²SCAN+rVV10", "program": "dft", "energy_above_hull_meV_per_atom": 199, "magnetic_order": "ferrimagnetic"}, "notes_on_the_results": {"notes": ["The sums over the Fermi surface didn't settle. Its pockets are too small for the densest k-meshes that were used."]}, "run_times": {"this_calculation": ["r²SCAN+rVV10 single point with band energies, 30 runs (8 atoms, 500 k-points, spin-polarised): from 14 s (bands at 28 k-points) to 94 s (bands at 817 k-points) on 16 vCPUs (AMD EPYC), summing to 34 min.", "BoltzTraP2, band interpolation and Boltzmann transport, 6 runs (8 atoms, 3 bands): from 3 s (28 irreducible k-points) to 41 s (1,785 irreducible k-points) on 4 vCPUs (AMD EPYC), summing to 61 s.", "BoltzTraP2, band interpolation and Boltzmann transport, 2 runs (8 atoms, 3 bands): 4.4 min (4,900 irreducible k-points) and 37 min (13,685 irreducible k-points) on 32 vCPUs (AMD EPYC).", "Together these used 31 vCPU-hours."]}}